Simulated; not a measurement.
{"formula": "SrNi4Ga2", "space_group": "I4/mcm", "property": "plasma frequency and Fermi velocity", "method": {"name": "r²SCAN", "program": "The DFT code and BoltzTraP2 26.3.1", "known_error": "In our tests on 28 metals, its plasma frequencies missed the measured ones by 13% in the median and were mostly too high, most of all in the magnets Fe and FeSn, at 1.7 and 2.6 times the measured."}, "notes": ["BoltzTraP2 interpolated the bands from 244 irreducible k-points. The sums over the Fermi surface are at 300 K, without spin–orbit coupling. The plasma frequency is Drude's, unscreened. All electrons are taken to have one mean free path λ, which isn't calculated. Correlations that make electrons heavier are left out."], "structure": {"cell": {"a": 7.531, "c": 7.366}, "sites": [["Sr", "4a", 0, 0, 0.25], ["Ni", "16l", 0.1369, 0.6369, 0.1611], ["Ga", "8h", 0.3418, 0.8418, 0]], "relaxed_in": "r²SCAN", "starting_structure": "a calculated one, made by putting other elements into a structure from the Materials Project or the Crystallography Open Database and relaxing it with the learned potential PET-OMat"}, "values": {"plasma_frequency_eV": 3.22, "rms_fermi_velocity_1e5_m_per_s": 2.56, "resistivity_times_mean_free_path_1e-16_ohm_m2": 14.3, "lowest_plasma_frequency_eV": 2.59, "highest_plasma_frequency_eV": 4.2, "resistivity_times_mean_free_path_along_best_axis_1e-16_ohm_m2": 9.12, "resistivity_times_mean_free_path_along_worst_axis_1e-16_ohm_m2": 20.0}, "ground_state": {"method": "r²SCAN", "program": "dft", "energy_above_hull_meV_per_atom": 46, "magnetic_order": "none"}, "notes_on_the_results": {"notes": ["The plasma frequency is 2.59 eV in the ab plane and 4.20 along c, with a root mean square of 3.22. On their own k-mesh, these sums have 0.90 states per eV and atom at the Fermi level.", "The resistivity times λ is 20.0 × 10⁻¹⁶ Ω m² in the ab plane and 9.12 along c, with a harmonic mean of 14.3."]}, "run_times": {"this_property": ["r²SCAN single point with band energies (14 atoms, 6×6×6 k-mesh, bands at 40 k-points): 21 s on 4 vCPUs (AMD EPYC).", "r²SCAN single point with band energies, 4 runs (14 atoms, 6×6×6 k-mesh): from 9 s (bands at 102 k-points) to 31 s (bands at 320 k-points) on 16 vCPUs (AMD EPYC), summing to 82 s.", "BoltzTraP2, band interpolation and Boltzmann transport, 3 runs (14 atoms, 9 bands): from 5 s (40 irreducible k-points) to 6 s (244 irreducible k-points) on 4 vCPUs (AMD EPYC), summing to 16 s.", "Together these used 24 vCPU-minutes."]}}